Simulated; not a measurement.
{"material": "LuMo6S8", "space_group": "R-3 (148)", "method": "Plane-wave PAW DFT in our DFT code, on a perfect, fully ordered crystal, which may really be disordered, or stable only at another pressure or temperature. The main method, r²SCAN, relaxed it at 0 K within its space group, and searched its primitive cell for a lower electronic or magnetic state. Its Fermi surface is in r²SCAN, PBEsol, LAK (the meta-GGA of Lebeda, Aschebrock and Kümmel), HSE06 and r²SCAN with spin–orbit coupling, all from that structure and any moments, with no further search. Spin–orbit coupling is left out unless it's named. The interpolated bands were cut into sheets at a row of energies, for a thermal mean at 295 K, and Chambers's formula was summed over the electrons' semiclassical orbits on them, without magnetic breakdown. Except in any section on phonons, the scattering isn't calculated. Every state is assumed to have either the same mean free path λ or the same relaxation time, whose size then cancels from the weak-field Hall coefficient.", "definitions": "The Hall tensor R is that of E = (R B) × J, and is negative for electrons. Its mean is a third of its trace. The Hall density is 1/|eR|, from that mean, and counts the carriers only for a single round pocket. ρλ is the resistivity times an equal path, and its mean is that of the mean conductivity. The Hall mobility is the size of the mean R over the mean resistivity, so in an anisotropic metal it mixes directions. It's left out where the anisotropy is extreme, or puts it above the mobility for every choice of axes. The ballistic conductance is per area of the named plane. x lies along a, y in the plane of a and b, and z at right angles to both.", "tests": "Our tests, as shares of a Hall tensor's largest component (or of 0.5e-10 m³/C, if that is more), for assumed scattering: in the main method, finer meshes and sheets moved about 4,000 metals' tensors at 0 K by a median 0.3%, about one in 100 by over 10%, and the worst by 56%. Our own sum over the triangles stands in for the orbits where the usual sheets failed, where ρλ differs over tenfold between directions, or where the tensors at 0 and 295 K lie very far apart. In PBEsol, VASP with BoltzTraP2 repeated 131 cells of up to 8 atoms within a median 2.5% for equal paths and 5% for equal times, though a tenth were over about 20% off, and the worst 73%. The finer settings moved the mean transverse magnetoresistance at 100 T nm by a median 0.3% of itself and up to 20%, where it's over 0.001%. HSE06's k-mesh is twice as coarse as the others', and neither it nor the phonons' meshes were tested.", "lab_check": "Our Hall coefficients missed their lab check, which was fixed beforehand for equal paths. In 15 nonmagnetic compounds at room temperature, two of them silicides and none an aluminide, the main method's differed from the measured ones by a median 59%, with one sign wrong, and 5 of 14 elements' signs were wrong too. For equal times the compounds' differed by 57%, with no sign wrong. With the phonons' own scattering they differed by 39%, with no sign wrong, in the 14 that gave a value. Most of the measurements are of films or were read off figures, and three doubtful ones were left out. Other studies of three of our worst misses, which we looked for only afterwards, differ from those used by up to tenfold and lie nearer to ours, so these figures may overstate our errors up to twofold.", "series": ["Crystals in R-3 with 6 Mo, 2+6 S and 1 X in the primitive cell: Hall coefficients"], "doubts": ["Some of these results are doubtful; see the notes after them."], "with_the_phonons'_scattering": "Its phonons weren't calculated, so its stability is unchecked too.", "Hall_coefficient_at_295_K_for_assumed_scattering_1e-10_m3_C": {"r²SCAN": {"equal_mean_free_paths": {"field along a": 11.8, "field along c": 28.7, "mean": 17.4}, "equal_relaxation_times": {"field along a": 13.9, "field along c": 53.1, "mean": 27.0}}, "PBEsol": {"equal_mean_free_paths": {"field along a": 10.7, "field along c": 33.6, "mean": 18.3}, "equal_relaxation_times": {"field along a": 12.9, "field along c": 56.4, "mean": 27.4}}, "LAK": {"equal_mean_free_paths": {"field along a": 12.0, "field along c": 24.6, "mean": 16.2}, "equal_relaxation_times": {"field along a": 14.1, "field along c": 48.7, "mean": 25.6}}, "HSE06": {"equal_mean_free_paths": {"field along a": 12.8, "field along c": 21.6, "mean": 15.7}, "equal_relaxation_times": {"field along a": 14.4, "field along c": 48.7, "mean": 25.8}}, "r²SCAN with spin–orbit coupling": {"equal_mean_free_paths": {"field along a": 12.0, "field along c": 24.2, "mean": 16.1}, "equal_relaxation_times": {"field along a": 14.1, "field along c": 39.4, "mean": 22.5}}}, "its_mean_for_equal_paths": {"sign": "All 5 methods with a value have it positive, though they share that assumption.", "range_across_methods_1e-10_m3_C": 2.6, "as_percent_of_their_mean_size": 16.0}, "from_that_mean": {"r²SCAN": {"sign": "as of holes", "Hall_density_1e22_per_cm3": 0.358, "Hall_density_per_atom": 0.0643, "Hall_mobility_for_each_nm_of_path_cm2_V_s": 3.69}, "PBEsol": {"sign": "as of holes", "Hall_density_1e22_per_cm3": 0.341, "Hall_density_per_atom": 0.0613, "Hall_mobility_for_each_nm_of_path_cm2_V_s": 3.91}, "LAK": {"sign": "as of holes", "Hall_density_1e22_per_cm3": 0.385, "Hall_density_per_atom": 0.0692, "Hall_mobility_for_each_nm_of_path_cm2_V_s": 3.4}, "HSE06": {"sign": "as of holes", "Hall_density_1e22_per_cm3": 0.396, "Hall_density_per_atom": 0.0713, "Hall_mobility_for_each_nm_of_path_cm2_V_s": 3.32}, "r²SCAN with spin–orbit coupling": {"sign": "as of holes", "Hall_density_1e22_per_cm3": 0.388, "Hall_density_per_atom": 0.0698, "Hall_mobility_for_each_nm_of_path_cm2_V_s": 3.36}}, "by_band_in_r²SCAN_for_equal_paths": {"about": "The bands near the Fermi level, upwards in energy, but for those with next to no part. Two that a screw axis sticks together on a face of the zone count as one.", "bands": [{"percent_of_the_conductivity": 5.7, "part_of_the_mean_Hall_coefficient_1e-10_m3_C": 18.3}, {"percent_of_the_conductivity": 94.3, "part_of_the_mean_Hall_coefficient_1e-10_m3_C": -0.82}]}, "magnetoresistance": {"about": "The rise of the resistivity in a field, in % and to no finer than 0.001, for equal paths. It depends only on the field times the path. A mean is over fields and currents along x, y and z. These values have no lab check.", "transverse_mean": {"r²SCAN": {"100 T nm": 1.2, "1000 T nm": 29.0}, "PBEsol": {"100 T nm": 1.2, "1000 T nm": 31.0}, "LAK": {"100 T nm": 1.2, "1000 T nm": 28.0}, "HSE06": {"100 T nm": 1.2, "1000 T nm": 27.0}, "r²SCAN with spin–orbit coupling": {"100 T nm": 0.99, "1000 T nm": 27.0}}, "longitudinal_mean": {"r²SCAN": {"100 T nm": 0.45, "1000 T nm": 15.0}, "PBEsol": {"100 T nm": 0.49, "1000 T nm": 16.0}, "LAK": {"100 T nm": 0.45, "1000 T nm": 15.0}, "HSE06": {"100 T nm": 0.44, "1000 T nm": 15.0}, "r²SCAN with spin–orbit coupling": {"100 T nm": 0.39, "1000 T nm": 15.0}}, "in_r²SCAN_at_100_T_nm": {"field along x": {"current along x": 0.67, "current along y": 1.6, "current along z": 0.23}, "field along y": {"current along x": 1.6, "current along y": 0.67, "current along z": 0.23}, "field along z": {"current along x": 1.7, "current along y": 1.7, "current along z": 0.023}}}, "Fermi_surface": {"r²SCAN": {"rho_lambda_1e-16_ohm_m2": {"along a": 107.0, "along c": 22.4, "mean": 47.3}, "mean_speed_1e5_m_s": 2.11, "ballistic_conductance_1e15_S_m2": {"(0001)": 0.253, "(10-10)": 0.0931, "(11-20)": 0.0931, "(10-11)": 0.166}}, "PBEsol": {"rho_lambda_1e-16_ohm_m2": {"along a": 102.0, "along c": 22.6, "mean": 46.9}, "mean_speed_1e5_m_s": 2.14, "ballistic_conductance_1e15_S_m2": {"(0001)": 0.253, "(10-10)": 0.0975, "(11-20)": 0.0975, "(10-11)": 0.166}}, "LAK": {"rho_lambda_1e-16_ohm_m2": {"along a": 109.0, "along c": 22.5, "mean": 47.7}, "mean_speed_1e5_m_s": 1.99, "ballistic_conductance_1e15_S_m2": {"(0001)": 0.251, "(10-10)": 0.0911, "(11-20)": 0.0912, "(10-11)": 0.165}}, "HSE06": {"rho_lambda_1e-16_ohm_m2": {"along a": 111.0, "along c": 22.1, "mean": 47.4}, "mean_speed_1e5_m_s": 2.31, "ballistic_conductance_1e15_S_m2": {"(0001)": 0.254, "(10-10)": 0.0904, "(11-20)": 0.0909, "(10-11)": 0.166}}, "r²SCAN with spin–orbit coupling": {"rho_lambda_1e-16_ohm_m2": {"along a": 111.0, "along c": 22.4, "mean": 47.9}, "mean_speed_1e5_m_s": 2.06, "ballistic_conductance_1e15_S_m2": {"(0001)": 0.252, "(10-10)": 0.0907, "(11-20)": 0.0907, "(10-11)": 0.164}}}, "at_0_K": {"Hall_coefficient_1e-10_m3_C": {"r²SCAN": {"equal_mean_free_paths": {"field along a": 15.1, "field along c": 30.2, "mean": 20.2}, "equal_relaxation_times": {"field along a": 15.2, "field along c": 57.0, "mean": 29.1}}, "PBEsol": {"equal_mean_free_paths": {"field along a": 14.4, "field along c": 34.5, "mean": 21.1}, "equal_relaxation_times": {"field along a": 14.3, "field along c": 60.2, "mean": 29.6}}, "LAK": {"equal_mean_free_paths": {"field along a": 15.5, "field along c": 26.2, "mean": 19.1}, "equal_relaxation_times": {"field along a": 15.4, "field along c": 53.1, "mean": 27.9}}, "HSE06": {"equal_mean_free_paths": {"field along a": 15.2, "field along c": 24.2, "mean": 18.2}, "equal_relaxation_times": {"field along a": 15.5, "field along c": 52.8, "mean": 27.9}}, "r²SCAN with spin–orbit coupling": {"equal_mean_free_paths": {"field along a": 15.6, "field along c": 25.4, "mean": 18.8}, "equal_relaxation_times": {"field along a": 15.2, "field along c": 42.3, "mean": 24.2}}}, "largest_change_of_a_component_with_finer_meshes_and_sheets_in_r²SCAN": {"equal_mean_free_paths": {"1e-10_m3_C": 0.1, "percent_of_the_largest_component": 0.3}, "equal_relaxation_times": {"1e-10_m3_C": 0.33, "percent_of_the_largest_component": 0.6}}}, "copper_calculated_likewise": {"Hall_coefficient_at_295_K_1e-10_m3_C": {"with_the_phonons'_scattering": {"r²SCAN": -0.399, "PBEsol": -0.389, "RPBE": -0.477}, "equal_mean_free_paths": {"r²SCAN": -0.357, "PBEsol": -0.358, "LAK": -0.35, "HSE06": -0.375}, "equal_relaxation_times": {"r²SCAN": -0.452, "PBEsol": -0.453, "LAK": -0.444, "HSE06": -0.472}}, "transverse_magnetoresistance_at_100_T_nm_percent": {"r²SCAN": 0.027, "PBEsol": 0.027, "LAK": 0.027, "HSE06": 0.028}}, "structure_in_r²SCAN": {"conventional_cell": {"lengths_A": [9.1247, 9.1247, 11.2249], "angles_deg": [90.0, 90.0, 120.0]}, "primitive_vectors_A": [[4.5624, 2.6341, 3.7416], [-4.5624, 2.6341, 3.7416], [0.0, -5.2682, 3.7416]], "fractional_sites": [["Lu", 0.0, 0.0, 0.0], ["Mo", 0.4204, 0.5587, 0.2257], ["Mo", 0.2257, 0.4204, 0.5587], ["Mo", 0.5587, 0.2257, 0.4204], ["Mo", 0.5796, 0.4413, 0.7743], ["Mo", 0.7743, 0.5796, 0.4413], ["Mo", 0.4413, 0.7743, 0.5796], ["S", 0.2356, 0.2356, 0.2356], ["S", 0.7644, 0.7644, 0.7644], ["S", 0.7517, 0.3657, 0.1277], ["S", 0.1277, 0.7517, 0.3657], ["S", 0.3657, 0.1277, 0.7517], ["S", 0.2483, 0.6343, 0.8723], ["S", 0.8723, 0.2483, 0.6343], ["S", 0.6343, 0.8723, 0.2483]]}, "notes_on_the_results": {"doubts": ["In HSE06 the program warned of a possible lower state, with a gap or unpaired spins, though true metals can get that warning too. None was searched for.", "In r²SCAN its ρλ differs 4.8-fold between directions, so a polycrystal's Hall coefficient can lie far from this mean."]}, "run_times": ["r²SCAN relaxation of the crystal, with a search for lower electronic states, in our DFT code (15 atoms): 409 s on 32 vCPUs (Intel Xeon).", "r²SCAN Fermi sheets at 295 K, with their orbits in a magnetic field, in our DFT code (15 atoms): 200 s on 16 vCPUs (Intel Xeon).", "r²SCAN Fermi sheets at 0 K, with their orbits in a magnetic field, in our DFT code, 2 runs (15 atoms): 44 to 153 s each on 16 vCPUs (Intel Xeon).", "PBEsol Fermi sheets at 295 K, with their orbits in a magnetic field, in our DFT code (15 atoms): 75 s on 16 vCPUs (Intel Xeon).", "PBEsol Fermi sheets at 0 K, with their orbits in a magnetic field, in our DFT code (15 atoms): 48 s on 16 vCPUs (Intel Xeon).", "LAK Fermi sheets at 295 K, with their orbits in a magnetic field, in our DFT code (15 atoms): 158 s on 16 vCPUs (Intel Xeon).", "LAK Fermi sheets at 0 K, with their orbits in a magnetic field, in our DFT code (15 atoms): 53 s on 16 vCPUs (Intel Xeon).", "HSE06 Fermi sheets at 295 K, with their orbits in a magnetic field, in our DFT code (15 atoms): 94 s on 16 vCPUs (AMD EPYC).", "HSE06 Fermi sheets at 0 K, with their orbits in a magnetic field, in our DFT code (15 atoms): 72 s on 16 vCPUs (Intel Xeon).", "r²SCAN with spin–orbit coupling Fermi sheets at 295 K, with their orbits in a magnetic field, in our DFT code (15 atoms): 146 s on 16 vCPUs (AMD EPYC).", "r²SCAN with spin–orbit coupling Fermi sheets at 0 K, with their orbits in a magnetic field, in our DFT code (15 atoms): 215 s on 16 vCPUs (Intel Xeon)."]}